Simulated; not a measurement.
{"material": "TiAl(101) on B-ended Ta₂B(001) (CuAl₂ structure)", "family": "metal films on borides", "design": {"metal": "TiAl(101)", "substrate": "Ta2B(001):B"}, "interface": "TiAl(101) on B-ended Ta₂B(001) (CuAl₂ structure)", "metal_structure": "L1₀", "model": "A clean film on a clean face, at 0 K. It is strained to a common cell with at least six of its atoms to a layer, and never to a smaller one or a multiple of that, even where the two lattices match, so it usually meets the face at many different sites. The work of adhesion is the work to part them, or twice the metal's surface energy if that is less. The contact angle follows from it by the Young–Dupré equation.", "method": "r²SCAN+rVV10 with PAW at 450 eV, in the DFT code. The learned potential PET-MAD searched for the face's reconstruction and the film's placing, and DFT relaxed the lowest that it found, with the ceramic's lower half held and the film's outer layers rigid. There is no dipole correction. Each material's crystal and surface energy, and an insulator's band edges, were calculated once beforehand, and aren't among this design's timed runs.", "check_against_measurements": {"summary": "The work of adhesion was compared with published wetting, mostly read at second hand (Samsonov 1973, Passerone 2006 and 2007, and others). Nearly all is of liquid drops, whose works were divided by 0.78, the median ratio of the liquids' measured tensions to the calculated surface energies. On 18 pairs, changes were 1.21 J/m² off, against 1.36 for predicting none. All 18 were calculated to wet fully, though 13 were measured at over 90°, perhaps on oxidised faces. Each value is then twice the metal's surface energy, whatever the substrate. With one disputed pair, Cu on TiB₂, the method is no better than predicting no change. The height is unchecked. Those pairs are all on TiB₂, ZrB₂ and HfB₂, so the other borides are unchecked, as are films of Sb, Bi and compounds.", "properties": {"work of adhesion": {"bar": "missed, with an error in a change of 1.21 J/m² where at most 0.45 was allowed, and 55% of signs right where 80% were needed", "least_change_taken_as_resolved": "1.3 J/m²"}}}, "warnings": ["This face's ending names its highest atoms, or an ionic crystal's highest cation, which needn't make up its whole outer plane.", "The film is perfectly ordered, and none of its elements is let gather at a face. Its contact angle is only formal."], "work_of_adhesion_J_per_m2": 4.09, "work_to_part_J_per_m2": 4.44, "work_to_part_before_sides_relax_J_per_m2": 4.88, "work_to_part_by_PET_MAD_J_per_m2": 4.07, "given_back_as_sides_relax_J_per_m2": {"film": 0.16, "ceramic": 0.28}, "contact_angle_degrees": 0, "metal_surface_energy_J_per_m2": 2.05, "ceramic_surface_energy_mean_of_both_faces_J_per_m2": 3.34, "first_layer_above_highest_ceramic_atom_angstrom": 1.54, "first_layer_to_nearest_ceramic_atom": {"Al–Ta": {"least_angstrom": 2.73, "mean_angstrom": 2.78, "film_atoms": 7, "film_atoms_near_the_least": 7, "near_means_within_angstrom": 0.35}, "Al–B": {"least_angstrom": 2.1, "mean_angstrom": 2.38, "film_atoms": 7, "film_atoms_near_the_least": 6, "near_means_within_angstrom": 0.35}, "Ti–Ta": {"least_angstrom": 2.71, "mean_angstrom": 2.85, "film_atoms": 7, "film_atoms_near_the_least": 6, "near_means_within_angstrom": 0.35}, "Ti–B": {"least_angstrom": 2.05, "mean_angstrom": 2.32, "film_atoms": 7, "film_atoms_near_the_least": 4, "near_means_within_angstrom": 0.35}}, "in_the_top_angstrom_of_a_cell_of_the_bare_face": "2 B and 4 Ta", "area_angstrom2": 100.1, "film_principal_strains": [0.0662, -0.0314], "angle_as_laid_between_film_shortest_in_plane_bond_and_face_shortest_repeat_degrees": 33.7, "k_mesh": [5, 2, 1], "crystals": ["Ta₂B is indexed in I4/mcm, with a = 5.775 Å, c = 4.853 Å, as DFT relaxed it. It started from the Crystallography Open Database's entry 1511330, which PET-MAD relaxed first.", "TiAl is indexed in P4/mmm, with a = 2.806 Å, c = 4.057 Å, as DFT relaxed it. It started from the Materials Project's entry mp-1953, which PET-MAD relaxed first."], "structure_relaxed_by_PET_MAD": {"cell_angstrom": [[5.775, 0.0, 0.0], [0.0, 17.326, 0.0], [0.0, 0.0, 27.643]], "elements": ["Ta", "Ta", "Ta", "Ta", "Ta", "Ta", "Ta", "Ta", "Ta", "Ta", "Ta", "Ta", "B", "B", "B", "B", "B", "B", "Ta", "Ta", "Ta", "Ta", "Ta", "Ta", "Ta", "Ta", "Ta", "Ta", "Ta", "Ta", "B", "B", "B", "B", "B", "B", "Ta", "Ta", "Ta", "Ta", "Ta", "Ta", "Ta", "Ta", "Ta", "Ta", "Ta", "Ta", "B", "B", "B", "B", "B", "B", "Ta", "Ta", "Ta", "Ta", "Ta", "Ta", "Ta", "Ta", "Ta", "Ta", "Ta", "Ta", "B", "B", "B", "B", "B", "B", "Ti", "Ti", "Ti", "Ti", "Ti", "Ti", "Ti", "Al", "Al", "Al", "Al", "Al", "Al", "Al", "Ti", "Ti", "Ti", "Ti", "Ti", "Ti", "Ti", "Al", "Al", "Al", "Al", "Al", "Al", "Al", "Ti", "Ti", "Ti", "Ti", "Ti", "Ti", "Ti", "Al", "Al", "Al", "Al", "Al", "Al", "Al", "Ti", "Ti", "Ti", "Ti", "Ti", "Ti", "Ti", "Al", "Al", "Al", "Al", "Al", "Al", "Al"], "positions_angstrom": [[4.829, 1.934, 5.5], [4.829, 7.709, 5.5], [4.829, 13.484, 5.5], [0.947, 3.842, 5.5], [0.947, 9.617, 5.5], [0.947, 15.392, 5.5], [1.934, 0.948, 5.5], [1.934, 6.723, 5.5], [1.934, 12.498, 5.5], [3.841, 4.83, 5.501], [3.841, 10.606, 5.501], [3.841, 16.381, 5.501], [2.888, 2.888, 6.632], [2.888, 8.663, 6.632], [2.888, 14.438, 6.632], [0.0, 0.001, 6.638], [0.0, 5.776, 6.638], [0.0, 11.551, 6.638], [1.92, 4.808, 7.89], [1.92, 10.583, 7.89], [1.92, 16.358, 7.89], [4.807, 3.856, 7.889], [4.807, 9.631, 7.889], [4.807, 15.406, 7.889], [3.855, 0.968, 7.889], [3.855, 6.743, 7.889], [3.855, 12.519, 7.889], [0.968, 1.92, 7.89], [0.968, 7.696, 7.89], [0.968, 13.471, 7.89], [0.0, 0.0, 9.082], [0.0, 5.775, 9.082], [0.0, 11.55, 9.082], [2.888, 2.888, 9.082], [2.888, 8.663, 9.082], [2.888, 14.438, 9.082], [4.813, 1.922, 10.346], [4.791, 7.693, 10.336], [4.829, 13.451, 10.346], [0.984, 3.86, 10.34], [0.956, 9.628, 10.34], [0.947, 15.428, 10.347], [1.912, 0.99, 10.367], [1.907, 6.742, 10.327], [1.906, 12.5, 10.347], [3.865, 4.808, 10.328], [3.859, 10.563, 10.362], [3.866, 16.379, 10.349], [2.936, 2.911, 11.666], [2.837, 8.639, 11.66], [2.888, 14.434, 11.561], [5.756, 0.031, 11.703], [5.777, 5.776, 11.598], [5.788, 11.518, 11.698], [1.954, 4.836, 12.756], [1.959, 10.572, 12.768], [1.87, 16.324, 12.827], [4.915, 3.843, 12.728], [4.736, 9.633, 12.853], [4.801, 15.423, 12.817], [3.805, 0.976, 12.787], [3.824, 6.721, 12.741], [3.895, 12.542, 12.823], [1.034, 1.916, 12.85], [0.862, 7.707, 12.739], [0.976, 13.444, 12.826], [5.699, 0.081, 13.614], [5.765, 5.769, 13.672], [5.845, 11.464, 13.595], [3.043, 2.978, 13.57], [2.746, 8.577, 13.543], [2.891, 14.436, 13.262], [5.175, 19.353, 15.18], [6.958, 17.002, 15.404], [3.729, 22.037, 15.148], [6.363, 26.893, 15.199], [7.816, 24.211, 15.161], [4.634, 29.296, 15.396], [2.897, 31.78, 15.315], [4.056, 16.875, 15.181], [5.835, 31.786, 15.272], [8.157, 19.372, 15.344], [4.994, 24.539, 15.185], [6.566, 21.661, 15.185], [3.414, 26.86, 15.329], [7.551, 29.333, 15.183], [8.5, 17.723, 17.571], [4.39, 32.585, 17.528], [6.776, 20.192, 17.546], [3.521, 25.116, 17.523], [5.198, 22.688, 17.513], [7.698, 27.639, 17.536], [6.052, 30.094, 17.552], [5.562, 17.76, 17.565], [7.258, 32.578, 17.573], [3.894, 20.246, 17.517], [6.429, 25.164, 17.509], [8.062, 22.641, 17.514], [4.82, 27.575, 17.563], [3.139, 30.116, 17.577], [4.125, 18.525, 19.835], [5.775, 33.375, 19.835], [8.25, 21.0, 19.835], [4.95, 25.95, 19.835], [6.6, 23.475, 19.835], [3.3, 28.425, 19.835], [7.425, 30.9, 19.835], [7.012, 18.525, 19.835], [8.663, 33.375, 19.835], [5.362, 21.0, 19.835], [7.838, 25.95, 19.835], [3.712, 23.475, 19.835], [6.188, 28.425, 19.835], [4.538, 30.9, 19.835], [5.46, 19.326, 22.143], [7.11, 16.851, 22.143], [3.81, 21.801, 22.143], [6.285, 26.751, 22.143], [7.935, 24.276, 22.143], [4.635, 29.226, 22.143], [8.76, 31.701, 22.143], [4.222, 16.851, 22.143], [5.872, 31.701, 22.143], [8.348, 19.326, 22.143], [5.047, 24.276, 22.143], [6.698, 21.801, 22.143], [3.397, 26.751, 22.143], [7.522, 29.226, 22.143]]}, "structure_relaxed_by_DFT": {"cell_angstrom": [[5.775, 0.0, 0.0], [0.0, 17.326, 0.0], [0.0, 0.0, 27.643]], "elements": ["Ta", "Ta", "Ta", "Ta", "Ta", "Ta", "Ta", "Ta", "Ta", "Ta", "Ta", "Ta", "B", "B", "B", "B", "B", "B", "Ta", "Ta", "Ta", "Ta", "Ta", "Ta", "Ta", "Ta", "Ta", "Ta", "Ta", "Ta", "B", "B", "B", "B", "B", "B", "Ta", "Ta", "Ta", "Ta", "Ta", "Ta", "Ta", "Ta", "Ta", "Ta", "Ta", "Ta", "B", "B", "B", "B", "B", "B", "Ta", "Ta", "Ta", "Ta", "Ta", "Ta", "Ta", "Ta", "Ta", "Ta", "Ta", "Ta", "B", "B", "B", "B", "B", "B", "Ti", "Ti", "Ti", "Ti", "Ti", "Ti", "Ti", "Al", "Al", "Al", "Al", "Al", "Al", "Al", "Ti", "Ti", "Ti", "Ti", "Ti", "Ti", "Ti", "Al", "Al", "Al", "Al", "Al", "Al", "Al", "Ti", "Ti", "Ti", "Ti", "Ti", "Ti", "Ti", "Al", "Al", "Al", "Al", "Al", "Al", "Al", "Ti", "Ti", "Ti", "Ti", "Ti", "Ti", "Ti", "Al", "Al", "Al", "Al", "Al", "Al", "Al"], "positions_angstrom": [[4.829, 1.934, 5.5], [4.829, 7.709, 5.5], [4.829, 13.484, 5.5], [0.947, 3.842, 5.5], [0.947, 9.617, 5.5], [0.947, 15.392, 5.5], [1.934, 0.948, 5.5], [1.934, 6.723, 5.5], [1.934, 12.498, 5.5], [3.841, 4.83, 5.501], [3.841, 10.606, 5.501], [3.841, 16.381, 5.501], [2.888, 2.888, 6.632], [2.888, 8.663, 6.632], [2.888, 14.438, 6.632], [0.0, 0.001, 6.638], [0.0, 5.776, 6.638], [0.0, 11.551, 6.638], [1.92, 4.808, 7.89], [1.92, 10.583, 7.89], [1.92, 16.358, 7.89], [4.807, 3.856, 7.889], [4.807, 9.631, 7.889], [4.807, 15.406, 7.889], [3.855, 0.968, 7.889], [3.855, 6.743, 7.889], [3.855, 12.519, 7.889], [0.968, 1.92, 7.89], [0.968, 7.696, 7.89], [0.968, 13.471, 7.89], [0.0, 0.0, 9.082], [0.0, 5.775, 9.082], [0.0, 11.55, 9.082], [2.888, 2.888, 9.082], [2.888, 8.663, 9.082], [2.888, 14.438, 9.082], [4.819, 1.927, 10.319], [4.795, 7.695, 10.292], [4.83, 13.45, 10.316], [0.982, 3.857, 10.293], [0.957, 9.622, 10.314], [0.947, 15.43, 10.317], [1.91, 0.987, 10.33], [1.912, 6.741, 10.307], [1.919, 12.487, 10.308], [3.867, 4.811, 10.308], [3.864, 10.563, 10.327], [3.859, 16.39, 10.313], [2.945, 2.921, 11.613], [2.834, 8.63, 11.611], [2.886, 14.437, 11.477], [5.746, 0.048, 11.659], [5.782, 5.777, 11.548], [5.803, 11.503, 11.653], [1.954, 4.834, 12.72], [1.98, 10.571, 12.718], [1.857, 16.331, 12.8], [4.916, 3.846, 12.702], [4.74, 9.633, 12.819], [4.805, 15.424, 12.764], [3.798, 0.984, 12.735], [3.829, 6.715, 12.702], [3.918, 12.541, 12.798], [1.041, 1.918, 12.81], [0.868, 7.706, 12.71], [0.967, 13.449, 12.762], [5.657, 0.118, 13.606], [5.776, 5.776, 13.649], [5.894, 11.442, 13.592], [3.069, 2.984, 13.554], [2.726, 8.573, 13.53], [2.886, 14.437, 13.198], [5.169, 19.366, 15.112], [6.941, 16.998, 15.354], [3.745, 22.055, 15.063], [6.44, 26.867, 15.095], [7.841, 24.198, 15.091], [4.622, 29.278, 15.344], [2.881, 31.779, 15.249], [4.037, 16.874, 15.122], [5.82, 31.778, 15.2], [8.152, 19.359, 15.293], [5.011, 24.554, 15.139], [6.574, 21.665, 15.147], [3.453, 26.841, 15.288], [7.545, 29.337, 15.114], [8.489, 17.745, 17.508], [4.39, 32.597, 17.475], [6.742, 20.193, 17.492], [3.51, 25.114, 17.488], [5.18, 22.697, 17.466], [7.719, 27.65, 17.479], [6.066, 30.108, 17.487], [5.539, 17.765, 17.504], [7.252, 32.585, 17.514], [3.87, 20.257, 17.453], [6.421, 25.179, 17.437], [8.053, 22.636, 17.457], [4.846, 27.575, 17.502], [3.144, 30.132, 17.512], [4.115, 18.527, 19.756], [5.765, 33.377, 19.756], [8.24, 21.002, 19.756], [4.94, 25.952, 19.756], [6.59, 23.477, 19.756], [3.29, 28.427, 19.756], [7.415, 30.902, 19.756], [7.003, 18.527, 19.756], [8.653, 33.377, 19.756], [5.353, 21.002, 19.756], [7.828, 25.952, 19.756], [3.703, 23.477, 19.756], [6.178, 28.427, 19.756], [4.528, 30.902, 19.756], [5.45, 19.328, 22.063], [7.1, 16.852, 22.063], [3.8, 21.803, 22.063], [6.275, 26.753, 22.063], [7.925, 24.278, 22.063], [4.625, 29.228, 22.063], [8.75, 31.703, 22.063], [4.213, 16.852, 22.063], [5.863, 31.703, 22.063], [8.338, 19.328, 22.063], [5.038, 24.278, 22.063], [6.688, 21.803, 22.063], [3.388, 26.753, 22.063], [7.513, 29.228, 22.063]]}, "work_of_adhesion_is_capped": "The calculated work to part is larger than the metal's own work of cohesion, so the work of adhesion is the latter. The work to part is the interface's, and a margin of under about 0.1 J/m² doesn't settle which would break first.", "notes_on_the_results": {"warnings": ["The ceramic's top, from which the height is taken, is at its highest B, and 0.26 Å above the bare face's. Of the atoms in its outer 1 Å, 5 of 6 B have risen by 0.15 to 0.27 Å and 1 of 6 B has sunk by 0.19 Å. The rest have kept their heights within 0.1 Å."]}, "run_times": ["search of a film's placings with PET-MAD (128 atoms): 66 s on 16 vCPUs (AMD EPYC).", "r²SCAN+rVV10 relaxation of a slab, 5 runs (56 to 128 atoms): 37 to 263 s each on 16 vCPUs (AMD EPYC)."]}